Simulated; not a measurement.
{"formula": "AgCdInSe3", "space_group": "Cm", "property": "Seebeck coefficient against doping and temperature", "of": {"carriers": "holes"}, "method": {"name": "Boltzmann equation at a constant relaxation time, on HSE06's bands with spin–orbit coupling, as our own script fitted them to its levels and r²SCAN's", "program": "The DFT code and BoltzTraP2 26.3.1", "known_error": "In our tests on 16 doped crystals with gaps under 1 eV in r²SCAN, it missed 66 measured coefficients by 20 μV/K in the median, and nine in ten by under 70."}, "notes": ["BoltzTraP2 interpolated the bands from 389 k-points that symmetry leaves distinct, and misses further points near the edges by about 1 meV.", "Each mass is that of one parabolic band with as many holes and the same conductivity or Seebeck coefficient. Those are of the holes alone, and count the undoped crystal's own among them.", "While one sign of carrier conducts, the coefficient depends on how the relaxation time changes with energy, and not on its length. The second set of values has scattering in proportion to the density of states, which in doped crystals missed measurements by more, nearly always falling short, and sometimes had the wrong sign.", "The highest power factor is sought among the dopings of 10¹⁷ to 10²¹ per cm³ that give the coefficient the carriers' own sign, and leave the Fermi level within 0.5 eV of the gap.", "Doping only moves the Fermi level in the static crystal's bands, which is crude at 10²¹ per cm³. Phonon drag and polarons are left out, and whether the crystal can be so doped or so heated isn't calculated.", "The remaining notes are on the crystal's structure and ground state.", "r²SCAN+rVV10 puts Cu's and Ag's filled d levels too high, so such a compound's gap is typically 0.6 to 1.1 eV too narrow, and can close."], "caution": "Some of these results are doubtful; see the notes after them.", "values": {"net_doping_per_cm3": [1e+18, 1e+19, 1e+20, 1e+21], "seebeck_coefficient_microvolt_per_K": {"300 K": [529, 333, 151, 25], "600 K": [606, 410, 216, 56], "900 K": [256, 446, 257, 86]}, "seebeck_coefficient_with_scattering_by_density_of_states_microvolt_per_K": {"300 K": [446, 258, 117, 5], "600 K": [468, 365, 181, 21], "900 K": [-430, 206, 217, 44]}, "seebeck_coefficient_by_axis_microvolt_per_K": {"best conducting": {"300 K": [528, 332, 150, 24], "600 K": [606, 409, 214, 54], "900 K": [435, 448, 255, 82]}, "second": {"300 K": [533, 337, 154, 26], "600 K": [607, 414, 220, 52], "900 K": [57, 441, 258, 80]}, "third": {"300 K": [454, 263, 138, 102], "600 K": [508, 482, 319, 193], "900 K": [-486, 372, 442, 256]}}, "conductivity_over_relaxation_time_1e18_per_ohm_m_s": {"300 K": [0.054, 0.53, 4.8, 32], "600 K": [0.045, 0.44, 4.2, 30], "900 K": [0.063, 0.39, 3.8, 28]}, "conductivity_over_relaxation_time_by_axis_1e18_per_ohm_m_s": {"best conducting": {"300 K": [0.14, 1.3, 12, 77], "600 K": [0.11, 1.1, 11, 74], "900 K": [0.13, 0.97, 9.3, 69]}, "second": {"300 K": [0.025, 0.25, 2.3, 16], "600 K": [0.021, 0.21, 2.1, 15], "900 K": [0.041, 0.19, 1.8, 14]}, "third": {"300 K": [0.00074, 0.0067, 0.038, 0.9], "600 K": [0.00061, 0.0054, 0.053, 1.3], "900 K": [0.02, 0.011, 0.094, 2.0]}}, "undoped_seebeck_coefficient_microvolt_per_K": {"600 K": -387, "900 K": -262}, "undoped_seebeck_coefficient_with_scattering_by_density_of_states_microvolt_per_K": {"600 K": -573, "900 K": -375}, "undoped_seebeck_coefficient_by_axis_microvolt_per_K": {"best conducting": {"600 K": -155, "900 K": -93}, "second": {"600 K": -506, "900 K": -348}, "third": {"600 K": -638, "900 K": -442}}, "undoped_conductivity_over_relaxation_time_1e18_per_ohm_m_s": {"600 K": 0.0047, "900 K": 0.081}, "undoped_conductivity_over_relaxation_time_by_axis_1e18_per_ohm_m_s": {"best conducting": {"600 K": 0.0062, "900 K": 0.11}, "second": {"600 K": 0.0042, "900 K": 0.073}, "third": {"600 K": 0.0037, "900 K": 0.064}}, "undoped_carriers_of_each_sign_per_cm3": {"600 K": 1.7e+16, "900 K": 3.2e+17}, "fermi_level_below_the_valence_band_top_eV": {"300 K": [-0.09, -0.03, 0.05, 0.26], "600 K": [-0.24, -0.12, 0.01, 0.25], "900 K": [-0.41, -0.24, -0.05, 0.23]}, "conductivity_mass_in_electron_masses": {"300 K": [0.52, 0.53, 0.59, 0.89], "600 K": [0.63, 0.64, 0.66, 0.93], "900 K": [0.72, 0.73, 0.75, 0.99]}, "seebeck_mass_in_electron_masses": {"300 K": [1.3, 1.3, 1.3, 0.84], "600 K": [1.2, 1.2, 1.2, 0.94], "900 K": [1.1, 1.1, 1.1, 1.0]}, "highest_power_factor_over_relaxation_time_1e10_W_per_m_K2_s": {"300 K": 11, "600 K": 21, "900 K": 30}, "doping_at_that_power_factor_per_cm3": {"300 K": 9e+19, "600 K": 2e+20, "900 K": 3e+20}, "seebeck_coefficient_at_that_power_factor_microvolt_per_K": {"300 K": 160, "600 K": 172, "900 K": 172}, "gap_of_these_bands_eV": 0.71}, "structure": {"cell": {"a": 14.222, "b": 4.262, "c": 6.125, "beta": 115.62}, "sites": [["Ag", "2a", 0, 0, 0], ["Cd", "2a", 0.3344, 0, 0.3319], ["In", "2a", 0.6626, 0, 0.6458], ["Se", "2a", 0.1652, 0, 0.9042], ["Se", "2a", 0.4988, 0, 0.2459], ["Se", "2a", 0.831, 0, 0.5826]], "relaxed_in": "r²SCAN+rVV10", "starting_structure": "a calculated one, made by putting other elements into a structure from the Materials Project or the Crystallography Open Database and relaxing it with the learned potential PET-OMat"}, "ground_state": {"method": "r²SCAN+rVV10", "program": "dft", "energy_above_hull_meV_per_atom": 14, "magnetic_order": "none"}, "notes_on_the_results": {"notes": ["The bands are r²SCAN's, corrected by a fit to HSE06's own levels at 43 k-points. Near the edges the fit misses a point that is left out of it by about 2 meV, on average.", "The bands have a gap of 0.71 eV, against a gap of 0.20 eV in r²SCAN with spin–orbit coupling.", "Within 0.3 eV of their top, the valence bands have maxima at Γ (one valley) and at Γ (one valley, 0.30 eV lower).", "The undoped crystal's own electrons and holes change the coefficient by 10 μV/K or more up to 10¹⁸ per cm³ at 900 K, and the second set's often at heavier doping and lower temperature too. Those values hang on the gap, and on giving electrons and holes the same relaxation time.", "The undoped values hang on the gap, and the coefficient above all on the assumption that electrons and holes have the same relaxation time. At 600 K they hold only for a perfect crystal, since a real one's defects can outnumber so few carriers. At 300 K the gap is too wide for the sums to give them.", "The values without an axis are for grains of all orientations side by side. In so low a symmetry the axes are the conductivity's principal ones, which are found anew at each doping and temperature. It can conduct under 5% as well along the third as it does at best, so the coefficient there is of little use, and a few carriers of the other sign can set it."]}, "run_times": {"this_property": ["r²SCAN single point, 2 runs (6 atoms): 9 s (60 k-points) and 12 s (243 k-points) on 4 vCPUs.", "r²SCAN single point with band energies, 3 runs (6 atoms, 135 k-points): from 10 s (bands at 5 k-points) to 32 s (bands at 205 k-points) on 4 vCPUs, summing to 61 s.", "r²SCAN+SOC single point with band energies, 8 runs (6 atoms, 120 k-points): from 11 s (bands at 10 k-points) to 35 s (bands at 113 k-points) on 16 vCPUs, summing to 2.8 min.", "Gaussian-process model of a hybrid's correction to the bands, 3 runs: 2 s each on 4 vCPUs (Intel Xeon), summing to 6 s.", "HSE06+SOC single point with band energies, 2 runs (6 atoms, 36 k-points, light settings): 1.7 min (bands at 12 k-points) and 3.8 min (bands at 18 k-points) on 16 vCPUs (AMD EPYC).", "BoltzTraP2, band interpolation and Boltzmann transport (6 atoms, 8 bands, 389 irreducible k-points): 20 s on 4 vCPUs (Intel Xeon).", "BoltzTraP2, band interpolation and search for valleys (6 atoms, 8 bands, 389 irreducible k-points): 18 s on 4 vCPUs (Intel Xeon).", "Together these used 2.3 vCPU-hours."]}}